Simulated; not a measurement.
{"formula": "TlAg2MnCl6", "space_group": "P1", "property": "band gap", "method": {"name": "HSE06, without phonons or spin–orbit coupling", "program": "dft", "known_error": "In our tests HSE06 and r²SCAN disagreed on which magnets are half-metals, as on Co₂MnSi and Co₂FeSi, and we have no test of one spin's gap against measurement."}, "notes": ["HSE06 exaggerates a metal's splitting of the spins, and can make a half-metal of one that really has no such gap, or no moments.", "The calculation keeps the crystal's symmetry, so it could miss a gap that needs orbitals or charges to order, or atoms to pair.", "The remaining notes are on the crystal's structure and ground state.", "r²SCAN+U+rVV10 can choose the wrong magnetic order, or give one to a crystal that really has none."], "caution": "The crystal's structure or ground state is in some doubt; see the notes after the results.", "values": {"band_gap_eV": 0.0, "gap_of_one_spin_eV": 4.4, "sizes_of_the_largest_moments_within_atomic_spheres_μB": {"Mn": 4.48, "Ag": 0.27, "Cl": 0.15}}, "structure": {"cell": {"a": 6.741, "b": 7.316, "c": 6.686, "alpha": 90.76, "beta": 118.62, "gamma": 117.26}, "sites": [["Tl", "1a", 0, 0, 0], ["Ag", "1a", 0.4046, 0.6031, 0.2017], ["Ag", "1a", 0.4422, 0.1606, 0.7101], ["Mn", "1a", 0.0531, 0.59, 0.5241], ["Cl", "1a", 0.3403, 0.8623, 0.3844], ["Cl", "1a", 0.2439, 0.3886, 0.4491], ["Cl", "1a", 0.4644, 0.8401, 0.9353], ["Cl", "1a", 0.6002, 0.3896, 0.1288], ["Cl", "1a", 0.9423, 0.8777, 0.5314], ["Cl", "1a", 0.9001, 0.3823, 0.7696]], "relaxed_in": "r²SCAN+U+rVV10 (U = 1.7 eV on Mn)", "starting_structure": "a calculated one from the Alexandria database"}, "ground_state": {"method": "r²SCAN+U+rVV10", "program": "dft", "energy_above_hull_meV_per_atom": 57, "band_gap_eV": 0.0, "band_gap_with_spin_orbit_eV": 0.0, "magnetic_order": "ferromagnetic"}, "notes_on_the_results": {"notes": ["The bands touch, cross or nearly do, so any gap is under 0.05 eV.", "The band edges aren't followed once the gap has closed, so how far the bands overlap or have crossed is unknown.", "It is a half-metal in HSE06: the minority spin has a gap of 4.40 eV, with the Fermi level about 0.3 eV above the gap's lower edge.", "In r²SCAN+U+rVV10 it isn't a half-metal.", "The remaining notes are on the crystal's structure and ground state.", "The crystal's relaxation moved far from the starting structure.", "The crystal comes out as a metal with its U, which suits insulators: a U favours moments, and an order of charges or orbitals that would open a gap can be missed."]}, "run_times": {"this_property": ["HSE06 single point with band energies, 2 runs (10 atoms, 4×4×4 k-mesh, bands at 2 k-points, spin-polarised): 99 s to 2.5 min each on 16 vCPUs (Intel Xeon).", "PBEsol+U single point, 2 runs (10 atoms, 12 k-points, spin-polarised): 18 to 22 s each on 4 vCPUs (Intel Xeon).", "PBEsol+U search for the lowest filling of the orbitals (10 atoms, 12 k-points, spin-polarised, light settings): 15 s on 4 vCPUs (Intel Xeon).", "Together these used 71 vCPU-minutes."]}}